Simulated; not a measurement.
{"formula": "C28H28CoN2O6", "space_group": "P-1", "property": "Bader charges", "method": {"name": "r²SCAN+rVV10, with Bader's analysis of the density", "program": "our DFT code", "known_error": "In our tests on over 100 crystals, our DFT code's and VASP's mean charges of an element differed by 0.01 e in the median, and by about 0.3 e at most, in perchlorates, where our DFT code's match a calculation with all the electrons."}, "notes": ["Sites are numbered by element in the order of the structure's list, and are given only where an element's atoms differ by 0.05 e or more.", "A Bader charge is not an oxidation state: in a salt it's usually smaller, and in an alloy it also counts how the atoms share the space.", "Our own script averages the atoms' charges, and gives any maximum of the density on a bond between two like atoms of a non-metal or metalloid to those atoms.", "The remaining notes are on the crystal's structure and ground state.", "Without a U, the gap in r²SCAN+rVV10 of a compound with moments on an open d shell can be several times too narrow.", "r²SCAN+rVV10 can choose the wrong magnetic order, or give one to a crystal that really has none."], "caution": "The crystal's structure or ground state is in some doubt; see the notes after the results.", "values": {"mean_charges_e": {"N": -1.31, "H": 0.06, "Co": 1.48, "C": 0.25, "O": -1.23}, "charges_of_unlike_sites_e": {"H1": 0.04, "H2": 0.07, "H3": 0.06, "H4": 0.06, "H5": 0.05, "H6": 0.03, "H7": 0.03, "H8": 0.14, "H9": 0.05, "H10": 0.04, "H11": 0.06, "H12": 0.12, "H13": 0.02, "H14": 0.02, "C1": -0.04, "C2": -0.02, "C3": 0.31, "C4": -0.03, "C5": -0.04, "C6": -0.04, "C7": 0.87, "C8": 1.47, "C9": 0.82, "C10": -0.02, "C11": -0.06, "C12": -0.05, "C13": -0.06, "C14": 0.33}, "mean_basin_volumes_Å3": {"N": 11.3, "H": 6.1, "Co": 8.8, "C": 9.8, "O": 14.9}}, "structure": {"cell": {"a": 6.058, "b": 9.358, "c": 10.827, "alpha": 97.94, "beta": 97.16, "gamma": 106.72}, "sites": [["N", "2i", 0.2484, 0.6293, 0.8806], ["H", "2i", 0.0355, 0.4391, 0.7506], ["H", "2i", 0.0919, 0.4068, 0.9072], ["H", "2i", 0.1035, 0.4888, 0.1301], ["H", "2i", 0.0918, 0.3269, 0.2831], ["H", "2i", 0.2997, 0.8078, 0.6705], ["H", "2i", 0.3355, 0.9044, 0.4755], ["H", "2i", 0.3412, 1.0041, 0.3345], ["H", "2i", 0.3811, 0.859, 0.9404], ["H", "2i", 0.3715, 0.6542, 0.3578], ["H", "2i", 0.4455, 0.369, 0.4429], ["H", "2i", 0.3867, 0.7563, 0.1589], ["H", "2i", 0.3981, 0.268, 0.1223], ["H", "2i", 0.4564, 0.5729, 0.754], ["H", "2i", 0.4692, 0.4558, 0.0904], ["Co", "1a", 0, 0, 0], ["C", "2i", 0.027, 0.1137, 0.7181], ["C", "2i", 0.036, 0.1723, 0.6008], ["C", "2i", 0.0563, 0.4883, 0.8507], ["C", "2i", 0.0763, 0.2885, 0.3722], ["C", "2i", 0.1428, 0.7892, 0.6018], ["C", "2i", 0.1622, 0.8455, 0.4909], ["C", "2i", 0.1902, 0.9767, 0.2582], ["C", "2i", 0.2216, 0.7622, 0.9259], ["C", "2i", 0.2397, 0.1392, 0.8051], ["C", "2i", 0.2568, 0.2547, 0.5742], ["C", "2i", 0.2728, 0.31, 0.4602], ["C", "2i", 0.4557, 0.2255, 0.7735], ["C", "2i", 0.463, 0.2804, 0.664], ["C", "2i", 0.4731, 0.6201, 0.8542], ["O", "2i", 0.0327, 0.7766, 0.9501], ["O", "2i", 0.2311, 0.031, 0.1609], ["O", "2i", 0.2523, 0.0882, 0.9085]], "relaxed_in": "r²SCAN+rVV10", "starting_structure": "a measured one from the Crystallography Open Database"}, "ground_state": {"method": "r²SCAN+rVV10", "program": "our DFT code", "energy_above_hull_meV_per_atom": 172, "magnetic_order": "ferromagnetic", "kind_of_order_is_decided_in_this_method": false}, "notes_on_the_results": {"notes": ["The remaining notes are on the crystal's structure and ground state.", "Its volume ends 9% smaller than in the measured structure from which it began. The calculation leaves out thermal and zero-point expansion.", "The magnetic order is undecided, since the lowest states are too close to rank with confidence.", "With one of its ions in another spin state, the crystal lies about as low, and the real one may be in that state."]}, "run_times": {"this_property": ["Our DFT code, r²SCAN+rVV10 single point with Bader charges (65 atoms, 72 k-points, spin-polarised): 2.2 min on 16 vCPUs (AMD EPYC)."]}}